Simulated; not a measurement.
{"material": "amorphous Si₀.₇Al₀.₃O₁.₈₅ on GaN", "family": "amorphous insulators on GaN and silicon carbide", "design": {"channel": "GaN", "host": "Si", "guest": "Al", "share": 0.3, "nitrogen": 0}, "what": "one cell of amorphous Si₀.₇Al₀.₃O₁.₈₅", "formula": "Al12O74Si28", "method": "Quenched from the melt with the learned potential PET-MAD, which also gave the vibrations, and relaxed with its cell in r²SCAN (our DFT code). The gap with vibrations is from one snapshot, so its difference from the gap at rest is noisy. A gap is at Γ. It passes over one filled level for every 20 anions, and up to as many empty ones that are spread over fewer than ten atoms. The optical permittivity is from r²SCAN in VASP.", "check_against_measurements": {"summary": "Barriers for holes were compared with 18 photoemission values from three groups, mostly of simple oxides on GaN. A change of insulator within one group's values was 0.63 eV off, against 1.03 eV for predicting no change, but among the metal oxides alone it was hardly better than predicting no change. Barriers for electrons failed the same check (1.6 eV off, no better than no change), and oxynitrides, the interface's own dipole and the other properties are unchecked.", "properties": {"barrier for holes": {"bar": "missed, with an error in a change of 0.63 eV, where 0.5 was allowed and predicting no change gives 1.03", "least_change_taken_as_resolved": "0.65 eV"}}, "failed": {"barrier for electrons": "an error in a change of 1.63 eV, against a bar of 0.50 and 1.60 for predicting no change"}}, "caveats": ["The hybrid's gaps of these glasses can miss those of real films by about 2 eV either way. Silica's is 9.9 eV against a measured 8.9 (Afanas'ev and Stesmans, 2000), and MgO's barriers on GaN are 2.3 eV for holes and 0.1 for electrons, against a measured 1.2 and 2.8 (Supardan and colleagues, 2019)."], "caution": "Some of these results are doubtful; see the notes after them.", "quench_ps": 13.8, "partly_crystallised": false, "density_g_cm3": 2.361, "optical_permittivity_zz": 2.258, "gap_ev": {"r2scan": 4.756, "hse06": 5.839, "dielectric_dependent_pbe0": 8.582, "dielectric_dependent_pbe0_with_vibrations": 8.791}, "cations": {"Al": {"anions_around": 4.25, "median_bond_angstrom": 1.794}, "Si": {"anions_around": 4.0, "median_bond_angstrom": 1.621}}, "largest_force_left_ev_angstrom": 0.025, "structure_from_learned_potential": {"lattice_angstrom": [[11.76, 0.0, 0.0], [0.0, 11.76, 0.0], [0.0, 0.0, 11.76]], "sites_fractional": [["Si", 0.7455, 0.439, 0.7988], ["Al", 0.8189, 0.6504, 0.1421], ["Al", 0.8566, 0.5402, 0.5773], ["Al", 0.2756, 0.7779, 0.5769], ["Si", 0.5851, 0.8312, 0.9053], ["O", 0.3448, 0.498, 0.4179], ["O", 0.8754, 0.3298, 0.2835], ["O", 0.6846, 0.0608, 0.9214], ["Si", 0.9521, 0.4192, 0.2002], ["O", 0.2273, 0.469, 0.8437], ["O", 0.2646, 0.7833, 0.4241], ["O", 0.2634, 0.9387, 0.5697], ["Si", 0.3973, 0.4516, 0.0809], ["O", 0.1614, 0.8751, 0.2797], ["O", 0.0056, 0.2353, 0.8742], ["O", 0.951, 0.656, 0.5786], ["O", 0.2165, 0.658, 0.228], ["O", 0.5154, 0.6044, 0.3309], ["O", 0.345, 0.6406, 0.5993], ["Al", 0.238, 0.6398, 0.0862], ["O", 0.0579, 0.7018, 0.3796], ["Si", 0.5344, 0.5654, 0.8926], ["Al", 0.2098, 0.9351, 0.424], ["Si", 0.6961, 0.144, 0.0298], ["O", 0.9972, 0.814, 0.8715], ["O", 0.2735, 0.5013, 0.0681], ["Si", 0.081, 0.6284, 0.6292], ["O", 0.898, 0.697, 0.0277], ["O", 0.3774, 0.1646, 0.1622], ["Al", 0.3988, 0.6823, 0.747], ["O", 0.063, 0.9263, 0.4665], ["Si", 0.1751, 0.5933, 0.8481], ["Si", 0.9522, 0.1907, 0.568], ["O", 0.9667, 0.9767, 0.2526], ["O", 0.9826, 0.37, 0.079], ["O", 0.4852, 0.8833, 0.9808], ["O", 0.4672, 0.9879, 0.5221], ["Si", 0.4432, 0.055, 0.4028], ["O", 0.8458, 0.248, 0.6356], ["Si", 0.4206, 0.8272, 0.0913], ["O", 0.6817, 0.104, 0.7005], ["Si", 0.0781, 0.9389, 0.182], ["O", 0.6136, 0.9039, 0.7904], ["Si", 0.0159, 0.7499, 0.9916], ["Si", 0.2942, 0.5182, 0.544], ["O", 0.3966, 0.277, 0.7859], ["O", 0.5299, 0.706, 0.8532], ["O", 0.5329, 0.0122, 0.3056], ["O", 0.153, 0.0475, 0.1509], ["Si", 0.4371, 0.2017, 0.0461], ["Si", 0.6582, 0.0625, 0.2753], ["O", 0.663, 0.7603, 0.3535], ["O", 0.1551, 0.5419, 0.5521], ["O", 0.7753, 0.52, 0.6905], ["O", 0.6592, 0.1922, 0.3198], ["O", 0.0663, 0.595, 0.7601], ["Si", 0.1742, 0.739, 0.3228], ["O", 0.3919, 0.0543, 0.7285], ["O", 0.8771, 0.4586, 0.4652], ["O", 0.6946, 0.819, 0.9854], ["O", 0.8908, 0.9609, 0.0017], ["O", 0.3973, 0.8254, 0.6746], ["O", 0.6454, 0.2514, 0.5372], ["O", 0.7044, 0.0405, 0.1397], ["O", 0.8017, 0.2238, 0.023], ["O", 0.4312, 0.4356, 0.213], ["O", 0.3261, 0.4171, 0.6242], ["O", 0.1211, 0.649, 0.9741], ["Si", 0.5812, 0.2596, 0.4172], ["Si", 0.9543, 0.3714, 0.3915], ["Si", 0.3468, 0.1551, 0.8161], ["O", 0.3107, 0.0326, 0.3567], ["O", 0.0681, 0.8342, 0.0899], ["O", 0.3403, 0.7311, 0.0403], ["O", 0.0468, 0.1576, 0.6612], ["O", 0.0494, 0.4278, 0.3057], ["O", 0.3546, 0.924, 0.1545], ["Al", 0.7788, 0.9021, 0.0752], ["Si", 0.7705, 0.8401, 0.3316], ["Si", 0.3872, 0.9604, 0.6323], ["Si", 0.4579, 0.4803, 0.339], ["O", 0.8714, 0.8383, 0.4282], ["O", 0.265, 0.6888, 0.8087], ["O", 0.6769, 0.3273, 0.7496], ["O", 0.85, 0.4085, 0.876], ["O", 0.5753, 0.1983, 0.0605], ["O", 0.444, 0.5336, 0.7901], ["O", 0.8077, 0.812, 0.1989], ["O", 0.6774, 0.625, 0.1705], ["O", 0.4624, 0.1885, 0.4238], ["O", 0.126, 0.7569, 0.6042], ["Si", 0.7057, 0.0087, 0.7957], ["Al", 0.3435, 0.4115, 0.7695], ["Al", 0.2948, 0.0487, 0.1918], ["Si", 0.7111, 0.2323, 0.6561], ["O", 0.6571, 0.5151, 0.8742], ["O", 0.2106, 0.1567, 0.8109], ["O", 0.8952, 0.5429, 0.1975], ["O", 0.5146, 0.7761, 0.1812], ["O", 0.5494, 0.39, 0.3919], ["O", 0.4888, 0.5373, 0.0168], ["O", 0.9024, 0.0904, 0.4903], ["Al", 0.9143, 0.3075, 0.9641], ["Al", 0.0058, 0.7835, 0.4893], ["O", 0.7473, 0.978, 0.3407], ["O", 0.0416, 0.0201, 0.8357], ["Al", 0.939, 0.9853, 0.3985], ["Si", 0.939, 0.9411, 0.8738], ["Si", 0.0739, 0.1489, 0.798], ["Si", 0.5907, 0.6882, 0.2532], ["O", 0.0081, 0.2828, 0.4813], ["O", 0.8328, 0.9563, 0.7845], ["O", 0.4074, 0.3322, 0.0158], ["O", 0.3944, 0.1215, 0.9419]]}, "structure_after_r2scan": {"lattice_angstrom": [[11.791, 0.019, -0.018], [0.019, 11.768, -0.148], [-0.018, -0.148, 11.63]], "sites_fractional": [["Si", 0.7468, 0.4406, 0.8051], ["Al", 0.8208, 0.6498, 0.1433], ["Al", 0.8579, 0.5429, 0.5868], ["Al", 0.2764, 0.7767, 0.5737], ["Si", 0.5864, 0.8318, 0.9022], ["O", 0.3436, 0.4992, 0.409], ["O", 0.8741, 0.3352, 0.291], ["O", 0.6827, 0.0649, 0.9214], ["Si", 0.9509, 0.4255, 0.2112], ["O", 0.2282, 0.4668, 0.8345], ["O", 0.2649, 0.7825, 0.4201], ["O", 0.2639, 0.9372, 0.5698], ["Si", 0.397, 0.4541, 0.0752], ["O", 0.1617, 0.8749, 0.2768], ["O", 0.0051, 0.2315, 0.8848], ["O", 0.9507, 0.6587, 0.5762], ["O", 0.2131, 0.6554, 0.2228], ["O", 0.5193, 0.6037, 0.3298], ["O", 0.3453, 0.6388, 0.5941], ["Al", 0.2372, 0.6405, 0.0799], ["O", 0.057, 0.7039, 0.3763], ["Si", 0.5341, 0.567, 0.8901], ["Al", 0.2106, 0.9355, 0.4229], ["Si", 0.695, 0.1464, 0.0338], ["O", 0.9903, 0.8104, 0.869], ["O", 0.273, 0.5018, 0.0604], ["Si", 0.0818, 0.6285, 0.6225], ["O", 0.9003, 0.6863, 0.0258], ["O", 0.3724, 0.1716, 0.1632], ["Al", 0.4001, 0.6803, 0.7419], ["O", 0.0643, 0.9272, 0.4668], ["Si", 0.1763, 0.5912, 0.8409], ["Si", 0.951, 0.1862, 0.5729], ["O", 0.9674, 0.9785, 0.2529], ["O", 0.9797, 0.3771, 0.0868], ["O", 0.486, 0.8824, 0.9794], ["O", 0.4672, 0.9853, 0.5206], ["Si", 0.4424, 0.0549, 0.4035], ["O", 0.8463, 0.2494, 0.6393], ["Si", 0.4203, 0.8291, 0.0902], ["O", 0.6822, 0.1051, 0.6991], ["Si", 0.0775, 0.9388, 0.1802], ["O", 0.6145, 0.9045, 0.7876], ["Si", 0.0134, 0.7455, 0.9878], ["Si", 0.294, 0.5166, 0.537], ["O", 0.3939, 0.2741, 0.7793], ["O", 0.5314, 0.7058, 0.8487], ["O", 0.532, 0.0129, 0.3042], ["O", 0.1528, 0.0454, 0.148], ["Si", 0.4372, 0.2048, 0.0484], ["Si", 0.6569, 0.0627, 0.2768], ["O", 0.6627, 0.762, 0.3524], ["O", 0.1557, 0.5407, 0.5443], ["O", 0.7753, 0.5236, 0.6988], ["O", 0.6582, 0.1928, 0.3222], ["O", 0.0668, 0.5931, 0.7532], ["Si", 0.1726, 0.739, 0.3189], ["O", 0.3923, 0.0517, 0.73], ["O", 0.8901, 0.4489, 0.4861], ["O", 0.6959, 0.8204, 0.9825], ["O", 0.8897, 0.9611, 0.0039], ["O", 0.3989, 0.8232, 0.6717], ["O", 0.6451, 0.2572, 0.5404], ["O", 0.704, 0.0409, 0.1401], ["O", 0.8001, 0.2262, 0.0295], ["O", 0.4327, 0.437, 0.2071], ["O", 0.3282, 0.4152, 0.6144], ["O", 0.1211, 0.648, 0.9674], ["Si", 0.5793, 0.261, 0.4201], ["Si", 0.9594, 0.3654, 0.3996], ["Si", 0.3462, 0.1545, 0.8168], ["O", 0.3098, 0.0343, 0.3576], ["O", 0.0651, 0.832, 0.0872], ["O", 0.3358, 0.7358, 0.0384], ["O", 0.0448, 0.1549, 0.6678], ["O", 0.0512, 0.426, 0.3152], ["O", 0.3595, 0.9304, 0.1546], ["Al", 0.7779, 0.9038, 0.0761], ["Si", 0.7695, 0.8414, 0.3315], ["Si", 0.3882, 0.9576, 0.6316], ["Si", 0.4593, 0.4811, 0.3351], ["O", 0.872, 0.8399, 0.4268], ["O", 0.2663, 0.6859, 0.804], ["O", 0.6772, 0.3288, 0.7552], ["O", 0.8513, 0.4089, 0.8818], ["O", 0.5743, 0.1991, 0.0688], ["O", 0.446, 0.5317, 0.7847], ["O", 0.8077, 0.8125, 0.1971], ["O", 0.6786, 0.6257, 0.1656], ["O", 0.4624, 0.1882, 0.4286], ["O", 0.1278, 0.7563, 0.6017], ["Si", 0.705, 0.0106, 0.7945], ["Al", 0.3453, 0.4092, 0.7611], ["Al", 0.2936, 0.0532, 0.1908], ["Si", 0.7118, 0.2338, 0.6586], ["O", 0.6573, 0.5164, 0.8812], ["O", 0.2101, 0.1543, 0.8169], ["O", 0.896, 0.5506, 0.214], ["O", 0.5122, 0.7738, 0.1796], ["O", 0.5464, 0.3898, 0.3913], ["O", 0.4848, 0.5431, 0.0142], ["O", 0.8967, 0.0837, 0.4984], ["Al", 0.9126, 0.3088, 0.9717], ["Al", 0.0055, 0.7858, 0.4888], ["O", 0.7453, 0.9785, 0.3418], ["O", 0.0425, 0.0165, 0.8402], ["Al", 0.9401, 0.9846, 0.4001], ["Si", 0.9376, 0.94, 0.8748], ["Si", 0.0737, 0.1456, 0.8052], ["Si", 0.591, 0.6878, 0.2504], ["O", 0.0113, 0.2677, 0.4796], ["O", 0.8326, 0.959, 0.7843], ["O", 0.4114, 0.3334, 0.0102], ["O", 0.3978, 0.1229, 0.9416]]}, "notes_on_the_results": {"known_limit": "Against 12 measured cases on GaN and SiC, ten of this method's conduction edges were within about 0.8 eV, as often high as low. MgO's was about 3 eV too low, and that of an oxide of Al and Ti 1.5 eV too high. So a change in the barrier for electrons between insulators was no better than predicting none. "}, "run_times": ["r²SCAN and HSE06 on the channel's crystal in our DFT code (4 atoms): 11 s on 16 vCPUs (Intel Xeon).", "melt, quench and vibrations of the glass with PET-MAD, 6 runs (114 atoms): 998 to 3,211 s each on 4 vCPUs (AMD EPYC, Intel Xeon).", "r²SCAN relaxation of the glass in our DFT code, 6 runs (114 atoms): 89 to 119 s each on 16 vCPUs (AMD EPYC).", "levels of the glass in our DFT code, once with HSE06 and twice with dielectric-dependent PBE0, 6 runs (114 atoms): 182 to 553 s each on 16 vCPUs (AMD EPYC).", "melt and quench of the insulator on the channel with PET-MAD, 10 runs (291 atoms): 747 to 2,075 s each on 16 vCPUs (AMD EPYC, Intel Xeon).", "r²SCAN relaxation of the stack in our DFT code, 10 runs (381 atoms): 231 to 730 s each on 16 vCPUs (AMD EPYC)."]}